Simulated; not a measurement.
{"formula": "Nb2O5", "space_group": "C2/c", "property": "a dopant's or impurity's charge states, levels and formation energy", "of": {"defect": "interstitial C"}, "series": ["Guests between the atoms in Nb2O5 (C2/c)", "C between the atoms in different crystals"], "results": {"r²SCAN": {"method": {"name": "r²SCAN supercell at one k-point, searched from several starting structures in PBEsol, corrected for its size, and set against HSE06's band edges, with the energies of the states that are stable or nearly so from a larger supercell of 168 atoms", "program": "VASP 6.6.1 for the supercells and the alignment of the band edges, and our DFT code for the host's permittivities, gap in HSE06 and competing phases, with our own scripts for the search, the relaxations and the size correction", "known_error": "As it's run here, against 10 measured levels of interstitials (all in Si or Ge), this method was 0.08 eV off on average, or 7% of the gap (18% at worst), where guessing mid-gap is 27% off. Any that it didn't find in the gap (2) count as at its edge. That passed our mark. The tests of the method as it's run here weren't blind: the calculation, and our rules for which values count, were refined after results on those cases had been seen, though nothing was fitted to them. Formation energies were checked only for 8 interstitial 3d metals in Si, and were 0.43 eV (16%) from measured ones on average, and mostly too low.", "formation_energies": "They are VASP's, all raised by 0.08 eV, which is our DFT code's difference from it on single points at a charge of +4, each with its own elements. That is because VASP's PAW files here are lighter. At a charge of 0 the shifted energy still lies about 0.12 eV above our DFT code's."}, "values": {"host_band_gap_in_HSE06_eV": 4.06, "stable_charges": [4, 3, 0], "further_charges_may_be_stable": true, "transition_levels": [{"charges": "+4/+3", "rests_on": "the carrier's orbital in the distorted cell without it, which avoids self-interaction", "above_valence_band_eV": 3.22, "below_conduction_band_eV": 0.84, "kind": "electron localised at the defect"}, {"charges": "+3/0", "rests_on": "the carrier's orbital in the distorted cell without it, which avoids self-interaction", "above_valence_band_eV": 3.61, "below_conduction_band_eV": 0.45}], "formation_energy_with_fermi_level_at_valence_band_top_eV": {"+4": -9.6, "+3": -6.38, "+2": -2.4, "+1": 1.01, "0": 4.45}, "formation_energy_with_fermi_level_in_mid_gap_eV": -1.47, "growth_for_these_energies": {"favours_the_defect": "most", "chemical_potentials_from_elements_at_0_K_eV": {"C": 0.0}, "in_equilibrium_with": ["elemental C"]}, "unpaired_electrons": {"+4": 0, "+3": 1, "0": 0}, "capture_of_a_carrier": {"charge_before": 3, "captures": "hole", "zero_phonon_line_eV": 3.22, "relaxation_energy_eV": 0.73, "mean_phonon_energy_meV": 87, "huang_rhys_factor": 8.3, "classical_barrier_to_nonradiative_capture_eV": 2.13, "emission_peak_if_radiative_eV": 2.49, "emission_width_at_300_K_eV": 0.61}}, "bader_charges": {"method": "Bader's partition of r²SCAN's density in our DFT code, on VASP's structures and spins, in units of e. They are usually much smaller than formal charges.", "by_the_cell's_charge": {"+4": {"guest": 2.39, "nearest_neighbours": [{"element": "O", "count": 3, "mean_charge": -1.27, "in_the_perfect_crystal": -1.09}]}, "0": {"guest": 0.39, "nearest_neighbours": [{"element": "O", "count": 1, "mean_charge": -1.12, "in_the_perfect_crystal": -1.08}]}}}, "second_code": {"method": "Our DFT code repeated the stable states in r²SCAN as single points on VASP's structures and spins, with its own PAW files and its own energies of the elements. It then searched each for a lower electronic state, with the spin free and the atoms held. The structures, the band edges, any change in a larger supercell and any hydrogen-like estimate are taken from the first calculation, so those aren't checked. For a localised carrier only the closed shell at its structure was repeated, since its energy is taken from that.", "levels_above_valence_band": {"(+4/+3)": {"VASP_eV": 3.22, "dft_eV": 3.26, "difference_as_percent_of_the_gap": 1.0}, "(+3/0)": {"VASP_eV": 3.61, "dft_eV": 3.56, "difference_as_percent_of_the_gap": -1.3}}, "formation_energy_from_the_elements_in_mid_gap": {"VASP_eV": -1.55, "dft_eV": -1.47, "difference_as_percent": 5.3}, "search_by_charge": {"+4": "It found no state more than 0.05 eV lower.", "0": "It found no state more than 0.05 eV lower."}}}, "HSE06": {"method": {"name": "HSE06 supercell at one k-point, with the atoms relaxed from where r²SCAN left them after a search in PBEsol, and corrected for its size, with r²SCAN's changes of energy in a larger supercell of 168 atoms", "program": "Our DFT code, after the semilocal runs in VASP 6.6.1, with our own scripts for the search, the relaxations and the size correction", "known_error": "As it's run here, against 9 measured levels of interstitials (all in Si or Ge), this method was 0.13 eV off on average, or 12% of the gap (28% at worst), where guessing mid-gap is 26% off. Any that it didn't find in the gap (2) count as at its edge. That missed our pass mark, since it lacked over a fifth of the levels. It gave no value for 1 more. The tests of the method as it's run here weren't blind: the calculation, and our rules for which values count, were refined after results on those cases had been seen, though nothing was fitted to them."}, "values": {"host_band_gap_eV": 4.08, "stable_charges": [4, 3, 0], "further_charges_may_be_stable": true, "transition_levels": [{"charges": "+4/+3", "above_valence_band_eV": 3.38, "below_conduction_band_eV": 0.7}, {"charges": "+3/0", "above_valence_band_eV": 3.61, "below_conduction_band_eV": 0.47}], "capture_of_a_carrier": {"charge_before": 3, "captures": "hole", "zero_phonon_line_eV": 3.38, "relaxation_energy_eV": 0.93, "mean_phonon_energy_meV": 89, "huang_rhys_factor": 10.5, "classical_barrier_to_nonradiative_capture_eV": 1.6, "emission_peak_if_radiative_eV": 2.45, "emission_width_at_300_K_eV": 0.7}}}, "DD-RSH-CAM": {"method": {"name": "DD-RSH-CAM supercell at one k-point, with the atoms relaxed from where r²SCAN left them after a search in PBEsol, and corrected for its size, with r²SCAN's changes of energy in a larger supercell of 168 atoms", "program": "Our DFT code, after the semilocal runs in VASP 6.6.1, with our own scripts for the search, the relaxations and the size correction", "known_error": "As it's run here, against 9 measured levels of interstitials (all in Si or Ge), this method was 0.23 eV off on average, or 20% of the gap (54% at worst), and mostly too high, where guessing mid-gap is 26% off. Any that it didn't find in the gap (2) count as at its edge. That missed our pass mark, since it lacked over a fifth of the levels. It gave no value for 1 more. The tests of the method as it's run here weren't blind: the calculation, and our rules for which values count, were refined after results on those cases had been seen, though nothing was fitted to them."}, "values": {"host_band_gap_eV": 4.82, "stable_charges": [4, 3, 0], "further_charges_may_be_stable": true, "transition_levels": [{"charges": "+4/+3", "above_valence_band_eV": 3.85, "below_conduction_band_eV": 0.97}, {"charges": "+3/0", "above_valence_band_eV": 4.24, "below_conduction_band_eV": 0.58}], "capture_of_a_carrier": {"charge_before": 3, "captures": "hole", "zero_phonon_line_eV": 3.85, "relaxation_energy_eV": 1.07, "mean_phonon_energy_meV": 90, "huang_rhys_factor": 11.8, "classical_barrier_to_nonradiative_capture_eV": 1.81, "emission_peak_if_radiative_eV": 2.78, "emission_width_at_300_K_eV": 0.75}}}}, "agreement": "The functionals r²SCAN, HSE06 and DD-RSH-CAM agree that this defect can turn positive (a donor level), and that it is stable at a charge of +4, +3 and 0. A level counts here however deep it is, and needn't dope the crystal. Further charges may be stable in each. Of the levels that can be compared, (+4/+3) differs most: r²SCAN, HSE06 and DD-RSH-CAM put it 79%, 83% and 80% of the way up their gaps, and differ by 4% of the gap. These results aren't independent: the hybrids start from r²SCAN's structures and spins, or from each other's, and try no other charge, and r²SCAN takes HSE06's band edges.", "formation_energy_from_the_elements_in_mid_gap": {"about": "The guest comes from its element at 0 K, and any atom that it replaces returns to its own, so no compound limits their chemical potentials. The Fermi level is in the middle of HSE06's gap, and each method has its own lowest charge there. The elements have r²SCAN's structures and magnetic orders in each method, but for weak moments and moves worth under 0.05 eV, and any change that r²SCAN found in a larger supercell is added in each. Unless it's noted otherwise, the r²SCAN and rev-vdW-DF2 values are VASP's, shifted by our DFT code's difference from it on single points in r²SCAN. The HSE06 value comes from the same code and supercells as its levels, with no dispersion forces. The rev-vdW-DF2 value comes from single points in VASP on r²SCAN's structures and spins, at each charge within 0.5 eV of the lowest in r²SCAN. HSE06's and rev-vdW-DF2's formation energies haven't been checked against measurements.", "r²SCAN": {"program": "VASP, shifted towards our DFT code", "charge": 4, "energy_eV": -1.47}, "HSE06": {"program": "our DFT code", "charge": 4, "energy_eV": -1.76, "by_charge_with_fermi_level_at_valence_band_top_eV": {"+4": -9.93, "+3": -6.55, "0": 4.28}}, "rev-vdW-DF2": {"program": "VASP, shifted towards our DFT code", "charge": 4, "energy_eV": -1.24}, "agreement": {"on_the_sign": "they agree", "spread_eV": 0.52, "spread_as_percent_of_the_mean_size": 35}}, "explaining_quantities": {"about": "These are for the first supercell, and the charges that came out stable, except those whose energy is only an estimate. Each functional relaxes from the last one's structure, and stops once it's predicted to gain under 8 meV more (16 in r²SCAN, after its first step), so distances may be a few hundredths of an Å off its own minimum, or still the last one's. One k-point can split bonds that should be equal, by as much as 6% for a soft centre in a narrow gap, and so a splitting of that size doesn't show a real distortion. A guest's move off its site may be false too. Orbitals are Kohn–Sham ones at the supercell's one k-point, which misses the band edges, and count from that functional's own valence-band top with no correction for the cell's charge, so they aren't transition levels. The nearest atoms needn't all be bonded.", "host_band_edges_on_r²SCAN's_structure_with_the_mean_potentials_aligned": {"r²SCAN": {"valence_band_top_eV": 0.0, "conduction_band_bottom_eV": 3.01}, "HSE06": {"valence_band_top_eV": -0.7, "conduction_band_bottom_eV": 3.36}}, "host_static_permittivity_in_r²SCAN_principal_values": [17.1, 30.3, 58.0], "r²SCAN": {"moments_and_shares": "within VASP's atomic spheres", "by_charge": {"+4": {"nearest_atoms_Å": {"O": [1.27, 1.28, 1.32, 2.82]}, "largest_move_of_a_host_atom_Å": 0.58, "the_cell's_moment_μB": 0, "highest_filled_orbital": {"eV": -0.06, "percent_on_the_guest": 0}, "lowest_empty_orbital": {"eV": 3.06, "percent_on_the_guest": 0}}, "+3": {"nearest_atoms_Å": {"O": [1.27, 1.28, 1.32, 2.81]}, "largest_move_of_a_host_atom_Å": 0.59, "percent_of_the_trapped_carrier_on_the_guest": 0}, "0": {"nearest_atoms_Å": {"O": [1.24, 2.5], "Nb": [2.11, 2.17]}, "largest_move_of_a_host_atom_Å": 1.04, "the_cell's_moment_μB": 0, "highest_filled_orbital": {"eV": 1.37, "percent_on_the_guest": 16}, "lowest_empty_orbital": {"eV": 3.11, "percent_on_the_guest": 1}}}}, "HSE06": {"moments_and_shares": "Hirshfeld's and Voronoi's, in our DFT code", "by_charge": {"+4": {"nearest_atoms_Å": {"O": [1.27, 1.27, 1.32, 2.82]}, "largest_move_of_a_host_atom_Å": 0.66, "the_cell's_moment_μB": 0, "highest_filled_orbital": {"eV": -0.1, "percent_on_the_guest": 0}, "lowest_empty_orbital": {"eV": 4.29, "percent_on_the_guest": 0}}, "+3": {"nearest_atoms_Å": {"O": [1.27, 1.27, 1.32, 2.83]}, "largest_move_of_a_host_atom_Å": 0.68, "the_cell's_moment_μB": 1, "moment_on_the_guest_μB": 0.01, "highest_filled_orbital": {"eV": 2.83, "percent_on_the_guest": 0}, "lowest_empty_orbital": {"eV": 4.31, "percent_on_the_guest": 0}}, "0": {"nearest_atoms_Å": {"O": [1.2, 2.51], "Nb": [2.09, 2.18]}, "largest_move_of_a_host_atom_Å": 1.08, "the_cell's_moment_μB": 0, "highest_filled_orbital": {"eV": 1.65, "percent_on_the_guest": 29}, "lowest_empty_orbital": {"eV": 4.27, "percent_on_the_guest": 1}}}}, "DD-RSH-CAM": {"moments_and_shares": "Hirshfeld's and Voronoi's, in our DFT code", "by_charge": {"+4": {"nearest_atoms_Å": {"O": [1.26, 1.27, 1.31, 2.83]}, "largest_move_of_a_host_atom_Å": 0.71, "the_cell's_moment_μB": 0, "highest_filled_orbital": {"eV": -0.09, "percent_on_the_guest": 0}, "lowest_empty_orbital": {"eV": 5.07, "percent_on_the_guest": 0}}, "+3": {"nearest_atoms_Å": {"O": [1.26, 1.27, 1.31, 2.83]}, "largest_move_of_a_host_atom_Å": 0.73, "the_cell's_moment_μB": 1, "moment_on_the_guest_μB": 0.01, "highest_filled_orbital": {"eV": 2.84, "percent_on_the_guest": 0}, "lowest_empty_orbital": {"eV": 5.08, "percent_on_the_guest": 0}}, "0": {"nearest_atoms_Å": {"O": [1.19, 2.52], "Nb": [2.09, 2.18]}, "largest_move_of_a_host_atom_Å": 1.1, "the_cell's_moment_μB": 0, "highest_filled_orbital": {"eV": 1.88, "percent_on_the_guest": 30}, "lowest_empty_orbital": {"eV": 5.03, "percent_on_the_guest": 1}}}}}, "structure": {"host": {"relaxed_in": "r²SCAN", "relaxed_by": "our DFT code", "cell": {"a": 12.795, "b": 4.893, "c": 5.577, "beta": 104.55}, "sites": [["Nb", "8f", 0.1403, 0.2423, 0.2512], ["O", "4e", 0, 0.1056, 0.25], ["O", "8f", 0.1099, 0.4453, 0.9734], ["O", "8f", 0.2055, 0.07, 0.6279]], "starting_structure": "a measured one from the Crystallography Open Database"}, "defect_in_r²SCAN": {"supercell_vectors_Å": [[6.397, -7.339, 0.03], [-7.823, -2.446, 5.362], [-4.971, -7.339, -5.421]], "the_16_nearest_atoms_from_the_guest_by_charge_Å": {"+4": [["O", 0.75, 0.61, 0.83], ["O", -0.76, 0.61, -0.82], ["O", 0.0, -1.32, -0.01], ["O", -1.8, 1.53, 1.53], ["O", 1.81, 1.52, -1.55], ["O", -0.69, -0.73, 2.69], ["O", 0.7, -0.77, -2.69], ["O", -2.78, -0.86, 0.64], ["O", 2.78, -0.86, -0.65], ["Nb", 1.88, -2.46, 0.01], ["Nb", -1.79, 2.54, 0.02], ["O", 0.01, 3.16, -0.01], ["Nb", -1.92, -2.51, -0.05], ["Nb", 1.85, 2.57, -0.05], ["Nb", -1.08, -0.21, -2.97], ["Nb", 1.1, -0.16, 2.98]], "+3": [["O", 0.75, 0.61, 0.83], ["O", -0.76, 0.61, -0.83], ["O", 0.01, -1.32, -0.01], ["O", -1.78, 1.54, 1.54], ["O", 1.81, 1.52, -1.53], ["O", 0.72, -0.77, -2.67], ["O", -0.73, -0.78, 2.71], ["O", -2.77, -0.86, 0.64], ["O", 2.79, -0.85, -0.63], ["Nb", -1.78, 2.54, 0.03], ["Nb", 1.9, -2.46, 0.02], ["Nb", 1.11, -0.17, 2.93], ["Nb", -1.91, -2.52, -0.05], ["Nb", -1.04, -0.21, -2.98], ["O", 0.03, 3.17, 0.0], ["Nb", 1.87, 2.57, -0.03]], "0": [["O", -0.95, -0.77, -0.23], ["Nb", -0.19, -1.27, 1.67], ["Nb", 0.56, 1.6, -1.36], ["O", 2.36, 0.58, -0.59], ["O", 0.88, 2.28, 0.8], ["O", -1.26, 2.14, -1.18], ["O", -0.87, 0.44, 2.61], ["O", 1.69, -0.24, 2.24], ["O", 0.52, 0.46, -2.77], ["O", 0.86, -2.66, 0.84], ["O", 1.54, -1.9, -1.84], ["O", -3.09, 0.47, 0.35], ["Nb", 2.61, 1.29, 1.49], ["O", -2.06, -1.92, 1.71], ["O", -2.32, -0.1, -2.38], ["O", -1.24, -2.88, -1.3]]}}}, "notes": {"on all the methods": ["Charges from +4 to 0 were calculated, in a supercell of 70 atoms whose images lie 9.7 Å apart. There, at one mean-value k-point, away from Γ, VASP relaxed 115 defect structures with PBEsol, and then, with r²SCAN, the best at each charge that the defect held. A relaxation stops, often at its first step in the second functional, once it is predicted to gain under 4 meV more in the first or 8 meV in the second (16 after its first step), and that gain is counted. One that runs out of steps may have up to 50 meV left. The size correction (after Kumagai and Oba) uses a static permittivity of 17 to 58 by axis. Of the structures in PBEsol, 60 began from random places, at charges of +4, +3, +2, +1 and 0, and 14 of these came to no usable end. Where PBEsol left other forms near the best there, the lowest few were relaxed in r²SCAN too. Last, four in PBEsol began from the best structure of a nearby charge. That stage, with its finds carried to nearby charges, lowered the first supercell's own state by 0.66 eV at +4, 1.01 eV at +3, 0.64 eV at +2, 0.63 eV at +1 and 0.25 eV at 0.", "No run was made at a negative charge, since the search stops where PBEsol shows no level of the defect's own for more electrons, so such a state isn't ruled out.", "Only its likeliest places and some random ones were calculated, so a lower one may have been missed.", "A guest that takes a host atom's site, and leaves that atom between the others, can count as this defect too, but the search often misses such forms. The values aren't compared with those of the two as separate defects, which may cost less.", "Only the nearest neighbours are listed, so longer bonds may be left out.", "Every value leaves out spin–orbit coupling, which in r²SCAN hardly changes the host's gap.", "The host was relaxed with its symmetry kept. On a coarser k-mesh that both codes took, VASP's gap with the supercell's PAW files differs from our DFT code's in HSE06 by −0.085 eV (−2.1%), and in DD-RSH-CAM by −0.088 eV (−1.8%). The conduction-band bottom is set by our DFT code's gap, so depths below it from VASP's cells would change by as much against VASP's own.", "DD-RSH-CAM's share of exact exchange comes from the electronic permittivity in r²SCAN, and wasn't made self-consistent. Fitted to the screening in the random-phase approximation on r²SCAN's bands, its inverse range is 1.41 Å⁻¹.", "The search can still miss a lower structure. In 91 settled defects of a random sample, twelve further random starting structures at each charge that they held lowered the least energy at some Fermi level by over 0.1 eV in 11, in r²SCAN's first supercell. The median of those falls was 0.4 eV (17% of the gap), and the largest 1.9 eV. Counting unstable charges too, 27 of 424 states fell by over 0.1 eV. This record's values include no such further random structures.", "At a charge of 0, the stage with random starts replaced the search's earlier state, for a gain of under 0.5 eV. That earlier state didn't go on to any larger supercell or hybrid, where it could be the lower. ", "To scale any error here, 0.1 eV is 2.5% of this crystal's gap in HSE06. The tests and other runs of ours that the methods' notes cite mostly used earlier builds of the programs."], "on r²SCAN": ["Aligned by the mean electrostatic potential, HSE06's valence-band top lies 0.70 eV below r²SCAN's, and its conduction-band bottom 0.35 eV above r²SCAN's, whose gap is 3.01 eV with the supercell's settings. Unless it is said below, a deep level stays put while those edges move, so its depth changes by that edge's shift.", "With r²SCAN, VASP also relaxed the states that are stable or nearly so in a larger supercell, of 168 atoms whose images lie 12.8 Å apart, and corrected them likewise. That changed their energies by +0.36 eV at +4, +0.23 eV at +3, +0.19 eV at +3 with the electron trapped, +0.15 eV at +2, +0.06 eV at +1 and −0.03 eV at 0. The results include those changes, while the structures are the first cell's. Any other charge takes the change of the nearest one that was repeated without a trapped carrier. Counting from the valence-band top, the first cell alone gave (+4/+3) at 3.39 eV; (+3/0) at 3.68 eV. A still larger cell might move (+4/+3) and the formation energy by up to as much again, either way.", "At the level (+4/+3) the electron is localised on a single Nb (one with 6 O neighbours). Its energy is taken from the orbital that it fills, in the distorted cell with that orbital empty, since r²SCAN would spread it out, and moves with the conduction-band bottom from r²SCAN to HSE06. The level (+3/0) takes more than one electron at once (negative U), and there the charge +2 lies 0.37 eV higher and +1 lies 0.17 eV higher.", "At a charge of +4, it has 3 O at 1.27 to 1.32 Å. At a charge of 0, it has 1 O at 1.24 Å, and one O atom has moved 1.0 Å away from it. At a charge of +3 the defect has the localised electron. 67% of its orbital is on one Nb, with 10% on another Nb nearby. The first Nb's 6 bonds to O, of 1.90 to 2.32 Å, change by between −0.05 and +0.11 Å.", "At a charge of +2 it or the atoms near it can rearrange, but the best such structure that was found misses being stable by 0.37 eV where it comes nearest: it has 2 O at 1.27 Å.", "At a charge of +3 the defect can capture a hole from the valence-band top, which frees 3.22 eV. The atoms then move, by 1.6 amu^½ Å in mass-weighted distance, and give 0.73 eV to phonons, so the emission peaks at 2.49 eV. That relaxation includes its change of −0.11 eV from the first supercell to the larger one in r²SCAN, since that cell changed the two charges' energies unequally. Of the first supercell's 0.84 eV, 0.44 eV is the correction for the cell's size, mostly for the ions' polarisation beyond it. The motion and its forces are only those within the cell. By the forces that set off that motion, the phonons' mean energy is 87 meV, and so the Huang–Rhys factor is 8.3. That makes the band 0.59 eV wide at half its height in the cold, and 0.61 eV at 300 K. The two states' parabolas cross 2.1 eV up, which is the classical barrier to capture without light. Any error in HSE06's gap passes into these energies. Stiff modes rule the phonons' mean energy, so the Huang–Rhys factor is a lower bound. The hole is taken from its band's edge, though by this method it first traps itself in this crystal, by 0.42 eV, which would lower the zero-phonon line by as much. In our tests of an earlier version of this method in GaN, emission peaks were 0.15 to 0.9 eV too low, or 4 to 26% of its gap.", "With the Fermi level less than 2.40 eV above the valence-band top its energy is below zero, so it would form until it had pushed the Fermi level back.", "In such a compound of Nb, HSE06's gap may be too wide as well as too narrow, and the levels' depths err with it. The edges' error also passes into the formation energies of charged states, and of those with a shallow or localised carrier.", "The chemical potentials rest on energies at 0 K in r²SCAN, by our DFT code, of the elements, the host and any competing phases, each relaxed within its symmetry and searched for lower magnetic states in small cells. Those phases were picked from lists of known and predicted crystals by earlier calculations and learned potentials' estimates, so one may have been missed. Unmeasured cells that seem to be only the host with a little of the guest weren't counted."], "on HSE06": ["Our DFT code then relaxed the perfect cell and six of the defect's structures in HSE06, on the same lattice. The perfect cell's atoms moved by up to 0.11 Å, which gained 1.05 eV, and the defect's structures were given the same moves beforehand. The valence-band top and the gap of 4.08 eV are HSE06's by our DFT code for the crystal's own cell, whose atoms were relaxed likewise, but on a k-mesh and with its symmetry kept. That widened the gap by 0.02 eV.", "At each structure's end our DFT code searched for a lower electronic state, with the net spin free. The atoms were held in that search, so it can miss a state that is lower only once they have moved. For the states that count it found none more than 0.03 eV lower.", "With r²SCAN, VASP also relaxed the states that are stable or nearly so in a larger supercell, of 168 atoms whose images lie 12.8 Å apart, and corrected them likewise. That changed their energies by +0.36 eV at +4, +0.19 eV at +3, +0.15 eV at +2, +0.06 eV at +1 and −0.03 eV at 0. HSE06 wasn't run in that cell, and its energies at those charges are given the same changes. A still larger cell might move a level by up to as much again, either way. Any other charge takes the change of the nearest one that was repeated without a trapped carrier. Where its own electron is spread and not trapped, that state takes the change of the one without it.", "As the Fermi level rises through the gap, the defect's charge goes from +4 to +3, then 0. (+4/+3) lies 3.38 eV above the valence-band top and 0.70 eV below the conduction-band bottom. (+3/0) lies 3.61 eV above the valence-band top and 0.47 eV below the conduction-band bottom. It takes more than one electron at once (negative U), and there the charge +2 lies 0.24 eV higher and +1 lies 0.11 eV higher. No negative state was found to be stable in the gap.", "Counting from the valence-band top, the study from r²SCAN's energies, in HSE06's gap of 4.06 eV on r²SCAN's structure, has (+4/+3) at 3.22 eV; (+3/0) at 3.61 eV. That study's energy at a charge of +3 isn't plain r²SCAN's, whose self-interaction tends to spread a carrier. The trapped electron's energy is taken from its orbital, as calculated in the same structure without that carrier.", "At a charge of +3, with one unpaired electron and 72% of the atoms' spin on one Nb, it has 3 O at 1.27 to 1.32 Å. At a charge of +4, it has 3 O at 1.27 to 1.32 Å. At a charge of 0, it has 1 O at 1.20 Å, and one O atom has moved 1.1 Å away from it.", "At a charge of +2 it can rearrange, but the best such structure that was found misses being stable by 0.24 eV where it comes nearest: it has 2 O at 1.25 Å.", "The defect's own relaxation in HSE06 gained 0.75 eV at +4, 0.75 eV at +3, 0.22 eV at +2, 0.24 eV at +1 and 0.06 eV at 0. With self-interaction taken out, the study in r²SCAN traps an electron 0.84 eV from the conduction-band bottom, at a charge of +3. Methods can differ by half an eV or more on such a carrier, even on one structure.", "At a charge of +3 the defect can capture a hole from the valence-band top, which frees 3.38 eV. The atoms then move, by 2.0 amu^½ Å in mass-weighted distance, and give 0.93 eV to phonons, so the emission peaks at 2.45 eV. That relaxation includes its change of −0.11 eV from the first supercell to the larger one in r²SCAN, since that cell changed the two charges' energies unequally. Of the first supercell's 1.04 eV, 0.43 eV is the correction for the cell's size, mostly for the ions' polarisation beyond it. The motion and its forces are only those within the cell. By the forces that set off that motion, the phonons' mean energy is 89 meV, and so the Huang–Rhys factor is 11. That makes the band 0.68 eV wide at half its height in the cold, and 0.70 eV at 300 K. The two states' parabolas cross 1.6 eV up, which is the classical barrier to capture without light. Any error in HSE06's gap passes into these energies. Stiff modes rule the phonons' mean energy, so the Huang–Rhys factor is a lower bound. This hybrid's light, as it's calculated here, wasn't checked against measurement.", "In such a compound of Nb, HSE06's gap may be too wide as well as too narrow, and the levels' depths err with it."], "on DD-RSH-CAM": ["Our DFT code then relaxed the perfect cell and six of the defect's structures in DD-RSH-CAM, on the same lattice. The perfect cell's atoms moved by up to 0.15 Å, which gained 1.88 eV, and the defect's structures were given the same moves beforehand. The valence-band top and the gap of 4.82 eV are DD-RSH-CAM's by our DFT code for the crystal's own cell, whose atoms were relaxed likewise, but on a k-mesh and with its symmetry kept. That hardly changed the gap. DD-RSH-CAM's share of exact exchange falls from 100% at short range to 18% at long range, which is the inverse of the crystal's electronic permittivity, and is half way between at 0.3 Å. Where a band edge is made of d levels whose shell isn't full, DD-RSH-CAM's gap can be far too wide: by 1 to 3 eV in the monoxides from MnO to NiO (Liu et al., 2020, J. Phys.: Condens. Matter 32, 015502). In our tests it is 0.7 eV too wide in TiO₂, whose shell is empty, and in LiCoO₂, whose cobalt has no moment, it is 6.5 eV where HSE06 gives 4.2.", "At each structure's end our DFT code searched for a lower electronic state, with the net spin free. The atoms were held in that search, so it can miss a state that is lower only once they have moved. For the states that count it found none more than 0.03 eV lower.", "With r²SCAN, VASP also relaxed the states that are stable or nearly so in a larger supercell, of 168 atoms whose images lie 12.8 Å apart, and corrected them likewise. That changed their energies by +0.36 eV at +4, +0.19 eV at +3, +0.15 eV at +2, +0.06 eV at +1 and −0.03 eV at 0. DD-RSH-CAM wasn't run in that cell, and its energies at those charges are given the same changes. A still larger cell might move a level by up to as much again, either way. Any other charge takes the change of the nearest one that was repeated without a trapped carrier. Where its own electron is spread and not trapped, that state takes the change of the one without it.", "As the Fermi level rises through the gap, the defect's charge goes from +4 to +3, then 0. (+4/+3) lies 3.85 eV above the valence-band top and 0.97 eV below the conduction-band bottom. (+3/0) lies 4.24 eV above the valence-band top and 0.58 eV below the conduction-band bottom. It takes more than one electron at once (negative U), and there the charge +2 lies 0.34 eV higher and +1 lies 0.05 eV higher. No negative state was found to be stable in the gap.", "Counting from the valence-band top, the study from r²SCAN's energies, in HSE06's gap of 4.1 eV, has (+4/+3) at 3.22 eV; (+3/0) at 3.61 eV. That puts (+4/+3) 0.84 eV and (+3/0) 0.45 eV below HSE06's conduction-band bottom. That study's energy at a charge of +3 isn't plain r²SCAN's, whose self-interaction tends to spread a carrier. The trapped electron's energy is taken from its orbital, as calculated in the same structure without that carrier.", "At a charge of +3, with one unpaired electron and 75% of the atoms' spin on one Nb, it has 3 O at 1.26 to 1.31 Å, and 2 O atoms have moved 0.7 Å towards it. At a charge of +4, it has 3 O at 1.26 to 1.31 Å, and 2 O atoms have moved 0.7 Å towards it. At a charge of 0, it has 1 O at 1.19 Å, and one O atom has moved 1.1 Å away from it.", "At a charge of +2 it can rearrange, but the best such structure that was found misses being stable by 0.34 eV where it comes nearest: it has 2 O at 1.24 Å.", "The defect's own relaxation in DD-RSH-CAM gained 1.50 eV at +4, 1.54 eV at +3, 0.45 eV at +2, 0.46 eV at +1 and 0.11 eV at 0. With self-interaction taken out, the study in r²SCAN traps an electron 0.84 eV from the conduction-band bottom, at a charge of +3. Methods can differ by half an eV or more on such a carrier, even on one structure.", "At a charge of +3 the defect can capture a hole from the valence-band top, which frees 3.85 eV. The atoms then move, by 2.1 amu^½ Å in mass-weighted distance, and give 1.07 eV to phonons, so the emission peaks at 2.78 eV. That relaxation includes its change of −0.11 eV from the first supercell to the larger one in r²SCAN, since that cell changed the two charges' energies unequally. Of the first supercell's 1.18 eV, 0.49 eV is the correction for the cell's size, mostly for the ions' polarisation beyond it. The motion and its forces are only those within the cell. By the forces that set off that motion, the phonons' mean energy is 90 meV, and so the Huang–Rhys factor is 12. That makes the band 0.73 eV wide at half its height in the cold, and 0.75 eV at 300 K. The two states' parabolas cross 1.8 eV up, which is the classical barrier to capture without light. Any error in DD-RSH-CAM's gap passes into these energies. Stiff modes rule the phonons' mean energy, so the Huang–Rhys factor is a lower bound. This hybrid's light, as it's calculated here, wasn't checked against measurement."]}, "run_times": ["HSE06 single point, with a search for lower states, in our DFT code, 2 runs (70 to 71 atoms): 156 to 700 s each on 8 vCPUs (AMD EPYC, Intel Xeon).", "HSE06 relaxation, with a search for lower states, in our DFT code, 8 runs (70 to 71 atoms): 254 to 3,412 s each on 8 vCPUs (AMD EPYC, Intel Xeon).", "HSE06 band edges of the host in our DFT code (14 atoms): 23 s on 16 vCPUs (AMD EPYC).", "HSE06 relaxation of the host's own cell in our DFT code (14 atoms): 71 s on 8 vCPUs (AMD EPYC).", "HSE06 band edges of the host in our DFT code (14 atoms): 105 s on 8 vCPUs (Intel Xeon).", "DD-RSH-CAM single point, with a search for lower states, in our DFT code, 2 runs (70 to 71 atoms): 156 to 759 s each on 8 vCPUs (AMD EPYC, Intel Xeon).", "DD-RSH-CAM relaxation, with a search for lower states, in our DFT code, 7 runs (70 to 71 atoms): 924 to 3,191 s each on 8 vCPUs (AMD EPYC, Intel Xeon).", "DD-RSH-CAM band edges of the host in our DFT code (14 atoms): 26 s on 16 vCPUs (AMD EPYC).", "DD-RSH-CAM relaxation of the host's own cell in our DFT code (14 atoms): 243 s on 8 vCPUs (Intel Xeon).", "DD-RSH-CAM band edges of the host in our DFT code (14 atoms): 176 s on 8 vCPUs (Intel Xeon).", "HSE06 single point of a reference in our DFT code (4 atoms): 24 s on 8 vCPUs (AMD EPYC).", "r²SCAN single point, with a search for lower states, in our DFT code, 4 runs (70 to 71 atoms): 42 to 91 s each on 8 vCPUs (AMD EPYC, Intel Xeon).", "r²SCAN single point of a reference in our DFT code (4 atoms): 4 s on 8 vCPUs (AMD EPYC)."]}